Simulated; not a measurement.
{"formula": "Pd6BP", "space_group": "R-3", "property": "band gap", "method": {"name": "HSE06, without phonons or spin–orbit coupling", "program": "dft", "known_error": "In our tests HSE06 closed several narrow gaps, of up to 0.3 eV, and an optical one of 0.75 eV. A zero can also be false where the real crystal has a lower symmetry."}, "structure": {"cell": {"a": 5.312, "c": 14.143}, "sites": [["Pd", "18f", 0.0122, 0.3691, 0.4141], ["B", "3a", 0, 0, 0], ["P", "3b", 0, 0, 0.5]], "relaxed_in": "r²SCAN", "starting_structure": "a calculated one from the Alexandria database"}, "values": {"band_gap_eV": 0.0}, "ground_state": {"method": "r²SCAN", "program": "dft", "energy_above_hull_meV_per_atom": 34, "band_gap_eV": 0.0, "magnetic_order": "none"}, "run_times": {"this_property": ["HSE06 single point with band energies (8 atoms, 5×5×5 k-mesh, bands at 11 k-points): 24 s on 16 vCPUs (AMD EPYC)."]}}